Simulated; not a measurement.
{"formula": "NiGaCrO4", "space_group": "P4_122", "property": "effective masses", "method": {"name": "r²SCAN+U without spin–orbit coupling or phonons, as the bare bands' conductivity masses, averaged over each edge's carriers at 300 K", "program": "The DFT code and BoltzTraP2 26.3.1"}, "notes": ["A carrier's mass is the harmonic mean over directions.", "The distance to the next band is the least at one k-point, among the states within 0.1 eV of the edge.", "The moments are held in their order, which a real crystal may have lost at 300 K. Another order, even of nearly the same energy, can halve or double a heavy mass.", "Values are capped at 50 mₑ. A heavier mass is only rough, and the interpolation's noise can make it far too light.", "These masses can depend strongly on the U, and with the same U two codes differed by a quarter in one of our tests. Real carriers in such a crystal may hop as small polarons, which are left out.", "The remaining notes are on the crystal's structure and ground state.", "In our tests on oxides, the gap in r²SCAN with a U missed measured ones by 0.5 eV on average, and was about as often too wide as too narrow.", "r²SCAN+U can choose the wrong magnetic order, or give one to a crystal that really has none."], "caution": "Some of these results are doubtful; see the notes after them.", "values": {"electron_mass_mₑ": 1.1, "electron_masses_by_direction_mₑ": {"in the ab plane": 0.99, "along c": 1.3}, "electron_density_of_states_mass_mₑ": 1.1, "effective_density_of_conduction_states_at_300_K_per_cm3": 2.7e+19, "distance_to_the_next_conduction_band_of_its_spin_eV": 0.02, "hole_mass_mₑ": 14, "hole_masses_by_direction_mₑ": {"in the ab plane": "over 50", "along c": 5.5}, "hole_density_of_states_mass_mₑ": 20, "effective_density_of_valence_states_at_300_K_per_cm3": 2.3e+21, "distance_to_the_next_valence_band_of_its_spin_eV": 0.0}, "structure": {"cell": {"a": 5.854, "c": 8.258}, "sites": [["Ni", "4a", 0, 0.247, 0], ["Ga", "4c", 0.2503, 0.2503, 0.375], ["Cr", "4b", 0.5, 0.2481, 0], ["O", "8d", 0.0121, 0.2583, 0.7508], ["O", "8d", 0.2579, 0.4904, 0.9912]], "relaxed_in": "r²SCAN+U (U = 2.4 eV on Ni and 1 eV on Cr)", "starting_structure": "a calculated one from the Open Quantum Materials Database"}, "ground_state": {"method": "r²SCAN+U", "program": "dft", "energy_above_hull_meV_per_atom": 0, "magnetic_order": "antiferromagnetic"}, "notes_on_the_results": {"notes": ["Holes: 70 mₑ in the ab plane and 5.53 along c, with a harmonic mean of 14.3. Their density-of-states mass, with all bands and valleys, is 20.0 mₑ. Two bands of one spin meet at the edge, to within 5 meV.", "The magnetic cell is twice as large as the crystal's primitive cell. That folds the bands, so the next band can be the same one, brought from another wavevector."], "on_the_method": {"known_error": "We have no test on magnets or on bands as narrow as its holes', whose masses depend strongly on the functional and the U, and whose real carriers often hop as small polarons."}}, "run_times": {"this_property": ["r²SCAN+U single point with band energies, 8 runs (56 atoms, 96 k-points, spin-polarised): from 57 s (bands at 1 k-point) to 7.4 min (bands at 160 k-points) on 16 vCPUs (AMD EPYC), summing to 37 min.", "BoltzTraP2, band interpolation and Boltzmann transport (56 atoms, 36 bands, 207 irreducible k-points): 6 s on 4 vCPUs (AMD EPYC).", "Together these used 9.8 vCPU-hours."]}}